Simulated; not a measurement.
{"formula": "Mn(C11H8O2N3S)2·6H2O", "space_group": "P-1", "property": "a calculation that gave no result", "of": {"calculation": "magnetocrystalline anisotropy", "settings": {"functional": "r2SCAN", "self-consistent": false}}, "method": {"name": "magnetocrystalline anisotropy, for the crystal as relaxed in r²SCAN+rVV10", "program": "dft"}, "notes": ["The remaining notes are on the crystal's structure and ground state.", "Without a U, the gap in r²SCAN+rVV10 of a compound with moments on an open d shell can be several times too narrow.", "r²SCAN+rVV10 can choose the wrong magnetic order, or give one to a crystal that really has none."], "caution": "The crystal's structure or ground state is in some doubt; see the notes after the results.", "structure": {"cell": {"a": 8.19, "b": 9.073, "c": 9.331, "alpha": 87.88, "beta": 77.31, "gamma": 78.54}, "sites": [["N", "2i", 0.0756, 0.7511, 0.0213], ["N", "2i", 0.2786, 0.6381, 0.387], ["N", "2i", 0.5024, 0.5604, 0.7296], ["H", "2i", 0.0107, 0.4646, 0.2522], ["H", "2i", 0.0728, 0.2257, 0.3543], ["H", "2i", 0.1053, 0.2649, 0.7898], ["H", "2i", 0.1128, 0.7165, 0.5439], ["H", "2i", 0.085, 0.908, 0.7085], ["H", "2i", 0.2319, 0.9814, 0.742], ["H", "2i", 0.267, 0.3344, 0.0797], ["H", "2i", 0.2677, 0.7452, 0.836], ["H", "2i", 0.2831, 0.065, 0.1082], ["H", "2i", 0.2712, 0.8485, 0.2937], ["H", "2i", 0.3483, 0.0036, 0.9395], ["H", "2i", 0.3976, 0.1215, 0.5425], ["H", "2i", 0.4732, 0.2327, 0.906], ["H", "2i", 0.4425, 0.7833, 0.5517], ["Mn", "1a", 0, 0, 0], ["C", "2i", 0.0058, 0.6735, 0.1355], ["C", "2i", 0.0714, 0.5239, 0.1592], ["C", "2i", 0.2145, 0.4509, 0.0607], ["C", "2i", 0.2131, 0.6805, 0.9269], ["C", "2i", 0.2881, 0.5303, 0.941], ["C", "2i", 0.3393, 0.7323, 0.2852], ["C", "2i", 0.3624, 0.4947, 0.373], ["C", "2i", 0.4243, 0.126, 0.3082], ["C", "2i", 0.4399, 0.4646, 0.83], ["C", "2i", 0.4287, 0.1989, 0.4521], ["C", "2i", 0.5184, 0.3131, 0.8264], ["O", "2i", 0.0498, 0.7592, 0.6403], ["O", "2i", 0.107, 0.9923, 0.7628], ["O", "2i", 0.2556, 0.0136, 0.0271], ["O", "2i", 0.2908, 0.155, 0.2592], ["O", "2i", 0.4425, 0.966, 0.7496], ["S", "2i", 0.278, 0.3716, 0.5054]], "relaxed_in": "r²SCAN+rVV10", "starting_structure": "a measured one from the Crystallography Open Database"}, "ground_state": {"method": "r²SCAN+rVV10", "program": "dft", "energy_above_hull_meV_per_atom": 178, "magnetic_order": "ferromagnetic", "kind_of_order_is_decided_in_this_method": false}, "notes_on_the_results": {"notes": ["The anisotropy is not settled, since second variation couldn't be solved, and self-consistent runs alone aren't made for an order of so low a symmetry. The finest k-mesh has 36 points, with a smearing of 0.05 eV.", "The remaining notes are on the crystal's structure and ground state.", "Its volume ends 5% smaller than in the measured structure from which it began. The calculation leaves out thermal and zero-point expansion.", "The magnetic order is undecided, since the lowest states are too close to rank with confidence. The spins lie 8.2 Å or more apart and hardly couple, so they would be paramagnetic at all but the lowest temperatures."]}, "run_times": {"this_calculation": ["r²SCAN single point with force-theorem magnetic anisotropy, stopped by an error (69 atoms, 3×3×3 k-mesh, spin-polarised): 5.5 min on 16 vCPUs (Intel Xeon).", "r²SCAN single point, 2 runs (69 atoms, spin-polarised): 91 s (36 k-points) and 3.7 min (3×3×3 k-mesh) on 16 vCPUs (Intel Xeon).", "pymatgen, Ewald sums of magnetic dipoles: 1 s on 4 vCPUs (AMD EPYC).", "Together these used 2.9 vCPU-hours."]}}